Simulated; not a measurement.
{"formula": "La2MgPdO6", "space_group": "R-3", "property": "effective masses", "method": {"name": "r²SCAN without spin–orbit coupling or phonons, as the bare bands' conductivity masses, averaged over each edge's carriers at 300 K", "program": "The DFT code and BoltzTraP2 26.3.1", "known_error": "We have no test on the edges of a gap that may lie between d levels, whose masses depend strongly on the functional."}, "notes": ["A carrier's mass is the harmonic mean over directions.", "The distance to the next band is the least at one k-point, among the states within 0.1 eV of the edge.", "Coordinates of k are in the reciprocal axes of the conventional cell.", "The remaining notes are on the crystal's structure and ground state.", "In our tests on compounds of Rh, Ir, Pd, Pt or Au with oxygen or a halogen, the gap in r²SCAN was typically 30 to 50% narrower than HSE06's, which may itself be too wide."], "values": {"electron_mass_mₑ": 1.8, "electron_masses_by_direction_mₑ": {"in the ab plane": 2.0, "along c": 1.5}, "electron_density_of_states_mass_mₑ": 3.7, "effective_density_of_conduction_states_at_300_K_per_cm3": 1.8e+20, "conduction_bottom_at": "zone-boundary point k = (0, 0.5, 1)", "distance_to_the_next_conduction_band_eV": 0.54, "hole_mass_mₑ": 2.9, "hole_masses_by_direction_mₑ": {"in the ab plane": 3.5, "along c": 2.2}, "hole_density_of_states_mass_mₑ": 6.5, "effective_density_of_valence_states_at_300_K_per_cm3": 4.1e+20, "valence_top_at": "zone-boundary point k = (0, 0.5, 1)", "distance_to_the_next_valence_band_eV": 0.14}, "structure": {"cell": {"a": 5.637, "c": 13.355}, "sites": [["La", "6c", 0, 0, 0.251], ["Mg", "3a", 0, 0, 0], ["Pd", "3b", 0, 0, 0.5], ["O", "18f", 0.0054, 0.4289, 0.2499]], "relaxed_in": "r²SCAN", "starting_structure": "a calculated one from the Open Quantum Materials Database"}, "ground_state": {"method": "r²SCAN", "program": "dft", "energy_above_hull_meV_per_atom": 7, "magnetic_order": "none"}, "notes_on_the_results": {"notes": ["The remaining notes are on the crystal's structure and ground state.", "The crystal lies 7 meV per atom above another structure of this formula, one from Alexandria in space group P2_1/c."]}, "run_times": {"this_property": ["r²SCAN single point with band energies (10 atoms, 4×4×4 k-mesh, bands at 74 k-points): 10 s on 4 vCPUs (AMD EPYC).", "r²SCAN single point with band energies, 4 runs (10 atoms, 4×4×4 k-mesh): from 6 s (bands at 290 k-points) to 13 s (bands at 320 k-points) on 16 vCPUs (AMD EPYC), summing to 35 s.", "BoltzTraP2, band interpolation and Boltzmann transport (10 atoms, 5 bands, 607 irreducible k-points): 6 s on 4 vCPUs (AMD EPYC).", "Together these used 10 vCPU-minutes."]}}